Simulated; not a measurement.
{"formula": "Sc2Te3", "space_group": "Immm", "property": "relaxed structure and formation energy", "method": {"name": "r²SCAN+rVV10", "program": "dft"}, "notes": ["A learned potential took the relaxation's first steps, and DFT finished it. No distortion of lower symmetry was looked for, except any that an order of spins or orbitals brings, so the crystal may be unstable against one.", "The hull is built from a list of measured and predicted phases of these elements, in the same method. Most of those were relaxed by a learned potential and then loosely by DFT, which in a few left the potential's cell as it was.", "In our tests the cohesive energies of 22 transition metals missed by 0.4 eV per atom on average, and a compound carries its elements' errors in proportion.", "A label such as Te1 counts that element's sites, in the structure's order.", "The formation energy is relative to hcp Sc (ferromagnetic in r²SCAN+rVV10, unlike the real metal; the moments lower that metal by about 40 meV per Sc atom) and trigonal Te.", "With spin–orbit coupling a gap in r²SCAN+rVV10 is usually too narrow, so it needn't be nearer the real one than the gap without."], "caution": "Some of these results are doubtful; see the notes after them.", "structure": {"cell": {"a": 4.085, "b": 5.829, "c": 12.594}, "sites": [["Sc", "4i", 0, 0, 0.1639], ["Te", "2b", 0, 0.5, 0.5], ["Te", "4j", 0.5, 0, 0.3276]], "relaxed_in": "r²SCAN+rVV10", "before_relaxation": {"source": "a calculated one from the Alexandria database", "space_group": "Immm", "cell": {"a": 4.098, "b": 5.86, "c": 12.754}, "sites": [["Sc", "4i", 0, 0, 0.1635], ["Te", "2b", 0, 0.5, 0.5], ["Te", "4j", 0.5, 0, 0.3262]]}}, "values": {"formation_energy_eV_per_atom": -1.405, "energy_above_hull_meV_per_atom": 36, "cohesive_energy_eV_per_atom": 4.59, "band_gap_eV": 0.24, "gap_is_direct": false, "least_direct_gap_eV": 0.86, "density_g_per_cm3": 5.24, "volume_Å3_per_atom": 29.99, "magnetic_order": "none", "formation_energy_with_spin_orbit_eV_per_atom": -1.397, "band_gap_with_spin_orbit_eV": 0.0, "states_at_fermi_level_with_spin_orbit_per_eV_per_atom": 0.008, "dimensions_of_bonding": 3, "is_polar": false, "nearest_neighbours_Å": {"Sc–Te": 2.9}, "neighbours": {"Sc": "6 Te (4 at 2.90 and 2 at 2.92 Å) [ScTe₆ octahedron]", "Te1": "4 Sc at 2.90 Å", "Te2": "4 Sc (2 at 2.90 and 2 at 2.92 Å)"}, "lowest_mixture_of_other_formulas": [{"formula": "Sc5Te8", "space_group": "C2/m", "share_of_atoms": 0.65, "formation_energy_eV_per_atom": -1.357, "structure_is_from": "Alexandria"}, {"formula": "Sc3Te4", "space_group": "Pbam", "share_of_atoms": 0.35, "formation_energy_eV_per_atom": -1.455, "structure_is_by_analogy": true}], "energy_above_that_mixture_meV_per_atom": -14}, "measured": ["Measured on Sc2Te3 (phase not stated): cohesive energy 4.38 eV per atom (heats of formation).", "Measured on Sc2Te3 (Sc2Te3 type, rhombohedral, R-3m): density 5.26 g/cm³ (298 K).", "Measured on Sc2Te3 (phase not stated): density 5.29 g/cm³.", "Measured on Sc2Te3 (hexagonal): density 5.29 g/cm³ (298 K).", "Measured on Sc2Te3 (Fddd): volume 29.41 Å³/atom (298 K, diffraction)."], "notes_on_the_results": {"notes": ["The values with spin–orbit coupling rest on a further run, with no atom moved. All the others leave it out. The states at the Fermi level that it has with the coupling are averaged over about 0.1 eV, and the mesh of k-points doesn't resolve so few.", "With a gap as narrow as this crystal's, r²SCAN+rVV10 can put the wrong valley lowest, as it does in Ge.", "Through its 6 Te, Sc shares edges with 7 Sc, and corners with 4 Sc (Sc–Te–Sc 176 to 180°).", "The crystal lies 36 meV per atom above another structure of this formula, a measured one (COD 9008008) in space group Fddd. That structure has a formation energy of −1.442 eV per atom and 29.8 Å³ per atom, and is listed with 20 atoms in its primitive cell. On its own mesh of k-points, that structure's gap is 0.2 eV in r²SCAN+rVV10 (a full calculation, which looks between those k-points, may find it up to 1 eV narrower, or closed).", "No moments survive from a start with parallel spins.", "The band gap is indirect, from Γ to the zone-boundary point k = (0, 0, 1). The least direct gap lies at Γ. Here k is in the reciprocal axes of the conventional cell.", "With spin–orbit coupling it has no gap, as the valence and conduction bands touch.", "In r²SCAN+rVV10, a gap as narrow as this crystal's is often half the real one, or less."], "on_the_method": {"known_error": "On compounds with a large volume per atom in our tests, it missed measured formation enthalpies by 0.06 eV per atom and volumes by 1.7% on average. Its competing phases and elements may have used any of our builds. Put on one zero, their energies agreed within 0.13 meV per atom in nine of ten, but about one magnetic run in fifty ended in another state."}}, "run_times": {"relaxation_and_ground_state": ["The learned potential PET-MAD, first guess at the structure, which DFT may not use (5 atoms): 10 s on 4 vCPUs (Intel Xeon).", "r²SCAN+rVV10 single point, 6 runs (5 atoms): from 5 s (72 k-points) to 10 s (384 k-points) on 4 vCPUs (AMD EPYC), summing to 43 s.", "r²SCAN+rVV10 relaxation (5 atoms, 135 k-points, 6 steps): 14 s on 4 vCPUs (AMD EPYC).", "r²SCAN+rVV10 single point with band energies, 2 runs (5 atoms, 144 k-points): 6 s (bands at 18 k-points) and 15 s (bands at 163 k-points) on 4 vCPUs (AMD EPYC).", "r²SCAN+rVV10+SOC single point with band energies (5 atoms, 72 k-points, bands at 9 k-points): 12 s on 4 vCPUs (AMD EPYC).", "r²SCAN+rVV10+SOC single point with density of states (5 atoms, 135 k-points, 1,080-point k-mesh for the density of states): 37 s on 16 vCPUs (AMD EPYC).", "Together these used 17 vCPU-minutes."]}}